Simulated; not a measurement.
{"formula": "SnS2", "space_group": "R-3m", "property": "Seebeck coefficient against doping and temperature", "of": {"carriers": "electrons"}, "method": {"name": "Boltzmann equation at a constant relaxation time, on r²SCAN's bands with spin–orbit coupling and without rVV10", "program": "The DFT code and BoltzTraP2 26.3.1", "known_error": "In our only tests with gaps over 1 eV in r²SCAN, on three oxides and TiCoSb, whose gaps reach 2.2 eV, it fell short of all 14 measured coefficients, typically by a third. Our checks add no k-points between the lines that a note describes, so a value can occasionally be off by several times what they show, above all where many bands cross near an edge, as in a supercell."}, "notes": ["Each mass is that of one parabolic band with as many electrons and the same conductivity or Seebeck coefficient.", "The values without an axis are for grains of all orientations side by side.", "While one sign of carrier conducts, the coefficient depends on how the relaxation time changes with energy, and not on its length. The second set of values has scattering in proportion to the density of states, which in doped crystals missed measurements by more, nearly always falling short, and sometimes had the wrong sign.", "The highest power factor is sought among the dopings of 10¹⁷ to 10²¹ per cm³ that give the coefficient the carriers' own sign, and leave the Fermi level within 0.5 eV of the gap.", "Doping only moves the Fermi level in the static crystal's bands, which is crude at 10²¹ per cm³. Phonon drag and polarons are left out, and whether the crystal can be so doped or so heated isn't calculated.", "The remaining notes are on the crystal's structure and ground state.", "A crystal with this formula and space group has been made, but this one began from another, predicted structure, and needn't have the same arrangement of atoms.", "The gap in r²SCAN+rVV10 is typically 20 to 30% too narrow, by our tests."], "values": {"net_doping_per_cm3": [1e+18, 1e+19, 1e+20, 1e+21], "seebeck_coefficient_microvolt_per_K": {"300 K": [-555, -358, -168, -32], "600 K": [-630, -432, -236, -69], "900 K": [-673, -475, -279, -104]}, "seebeck_coefficient_with_scattering_by_density_of_states_microvolt_per_K": {"300 K": [-524, -327, -143, -25], "600 K": [-606, -408, -215, -43], "900 K": [-647, -449, -252, -66]}, "seebeck_coefficient_by_axis_microvolt_per_K": {"a": {"300 K": [-557, -360, -170, -33], "600 K": [-632, -434, -238, -70], "900 K": [-675, -477, -280, -104]}, "c": {"300 K": [-536, -338, -141, -24], "600 K": [-596, -398, -201, -58], "900 K": [-637, -442, -246, -91]}}, "conductivity_over_relaxation_time_1e18_per_ohm_m_s": {"300 K": [0.054, 0.54, 5.3, 46], "600 K": [0.051, 0.51, 5.1, 45], "900 K": [0.049, 0.49, 4.8, 44]}, "conductivity_over_relaxation_time_by_axis_1e18_per_ohm_m_s": {"a": {"300 K": [0.075, 0.75, 7.4, 66], "600 K": [0.072, 0.72, 7.1, 65], "900 K": [0.07, 0.69, 6.9, 64]}, "c": {"300 K": [0.013, 0.12, 1.1, 5.0], "600 K": [0.0095, 0.094, 0.88, 5.1], "900 K": [0.0078, 0.077, 0.73, 5.1]}}, "undoped_seebeck_coefficient_microvolt_per_K": {"900 K": -433}, "undoped_seebeck_coefficient_with_scattering_by_density_of_states_microvolt_per_K": {"900 K": -873}, "undoped_seebeck_coefficient_by_axis_microvolt_per_K": {"a": {"900 K": -672}, "c": {"900 K": 672}}, "undoped_conductivity_over_relaxation_time_1e18_per_ohm_m_s": {"900 K": 0.0014}, "undoped_conductivity_over_relaxation_time_by_axis_1e18_per_ohm_m_s": {"a": {"900 K": 0.0017}, "c": {"900 K": 0.00074}}, "undoped_carriers_of_each_sign_per_cm3": {"900 K": 2.1e+16}, "fermi_level_above_the_conduction_band_bottom_eV": {"300 K": [-0.11, -0.05, 0.03, 0.24], "600 K": [-0.26, -0.14, -0.01, 0.23], "900 K": [-0.44, -0.26, -0.07, 0.22]}, "conductivity_mass_in_electron_masses": {"300 K": [0.52, 0.52, 0.53, 0.61], "600 K": [0.55, 0.55, 0.56, 0.62], "900 K": [0.58, 0.58, 0.58, 0.64]}, "seebeck_mass_in_electron_masses": {"300 K": [1.6, 1.6, 1.6, 1.1], "600 K": [1.4, 1.4, 1.4, 1.2], "900 K": [1.3, 1.3, 1.3, 1.3]}, "highest_power_factor_over_relaxation_time_1e10_W_per_m_K2_s": {"300 K": 15, "600 K": 32, "900 K": 52}, "doping_at_that_power_factor_per_cm3": {"300 K": 1e+20, "600 K": 3e+20, "900 K": 4e+20}, "seebeck_coefficient_at_that_power_factor_microvolt_per_K": {"300 K": -151, "600 K": -161, "900 K": -158}, "gap_of_these_bands_eV": 1.62}, "structure": {"cell": {"a": 3.661, "c": 35.928}, "sites": [["Sn", "6c", 0, 0, 0.0829], ["S", "6c", 0, 0, 0.2097], ["S", "6c", 0, 0, 0.3755]], "relaxed_in": "r²SCAN+rVV10", "starting_structure": "a calculated one from the Open Quantum Materials Database"}, "ground_state": {"method": "r²SCAN+rVV10", "program": "dft", "energy_above_hull_meV_per_atom": 0, "magnetic_order": "none"}, "notes_on_the_results": {"notes": ["The bands have a gap of 1.62 eV, against a gap of 1.61 eV without spin–orbit coupling.", "Within 0.3 eV of their bottom, the conduction bands have minima at the zone-boundary point k = (0.5, 0, 0.5) (3 valleys). Here k is in the reciprocal axes of the conventional cell. Valleys with a barrier of under 15 meV between them count as one. Where two bands cross, the interpolation can make the crossing look like a valley.", "The sums count the calculated bands' states within 1.2 eV of the band edges, with BoltzTraP2's limit on the Fermi function's argument (fd._FD_XMAX) set to 60. For the second set, our script finds the mean squared velocity at each energy in bins of 0.005 meV, on up to eight randomly shifted k-meshes.", "BoltzTraP2 interpolated the bands from 1,479 k-points that symmetry leaves distinct, and misses further points near the edges by about 1 meV. The crystal's lattice planes lie up to 12.0 Å apart, so each k-point near a band edge was put on a line of 16 across the zone, at right angles to those planes. As a check, the sums were repeated with lines of half as many, and with a Fourier series that is smoother from one line to the next, each time with other random shifts. That changes the given tables of Seebeck coefficients and conductivities by 1% or less, with a coefficient's size taken as at least 86 μV/K and at most 500.", "The undoped values hang on the gap, and the coefficient above all on the assumption that electrons and holes have the same relaxation time. At 900 K they hold only for a perfect crystal, since a real one's defects can outnumber so few carriers. At 300 and 600 K so few carriers cross the gap that they aren't given."]}, "run_times": {"this_property": ["r²SCAN single point, 2 runs (6 atoms): 6 s (100 k-points) and 7 s (338 k-points) on 4 vCPUs (AMD EPYC).", "r²SCAN single point with band energies, 4 runs (6 atoms, 100 k-points): from 6 s (bands at 27 k-points) to 8 s (bands at 51 k-points) on 4 vCPUs (AMD EPYC), summing to 28 s.", "r²SCAN+SOC single point with band energies, 3 runs (6 atoms, 100 k-points): from 8 s (bands at 42 k-points) to 24 s (bands at 179 k-points) on 16 vCPUs (Intel Xeon), summing to 45 s.", "r²SCAN+SOC single point with band energies, 5 runs (6 atoms, 100 k-points): from 53 s to 2.5 min (both of those: bands at 228 k-points) on 4 vCPUs (Intel Xeon), summing to 8.2 min.", "BoltzTraP2, band interpolation and Boltzmann transport, 3 runs (6 atoms, 12 bands): from 32 s (747 irreducible k-points) to 50 s (1,479 irreducible k-points) on 4 vCPUs (Intel Xeon), summing to 2.2 min.", "BoltzTraP2, band interpolation and search for valleys (6 atoms, 12 bands, 343 irreducible k-points): 7 s on 4 vCPUs (AMD EPYC).", "Together these used 57 vCPU-minutes."]}}